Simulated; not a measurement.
{"formula": "CoF2·2H2O", "space_group": "P-1", "property": "magnetic ordering temperature, exchange couplings and magnons", "method": {"name": "r²SCAN+U+rVV10 (U = 2.3 eV on Co) fit to collinear orders' energies, with a classical Monte Carlo", "program": "Our DFT code and UppASD 6.0.2", "known_error": "On oxides and fluorides with a U it was mostly too low, and came within a quarter of the measured ordering temperature for 7 of 9 in our first test but only 1 of 11 in a second, where it gave 0.1 to 2 times the measured one, and it was far too high for a ferromagnetic iodide."}, "notes": ["The couplings are from the energies of collinear orders, with the relaxed crystal held. 17 runs were made, in cells of up to 36 atoms. The k-meshes have 32 to 72 points.", "The magnons are from linear spin-wave theory without anisotropy.", "The Curie–Weiss temperature is much rougher than an ordering temperature, and can have the wrong sign where couplings compete.", "A coupling's neighbours are the number of such pairs that an atom of its first site has, on average.", "With the same couplings, quantum spins S would have mean-field and Curie–Weiss temperatures (S + 1)/S times as large as these classical ones.", "With a U the couplings and magnons may still be too strong. Classical spins order too low, which can hide that in the temperature.", "The remaining notes are on the crystal's structure and ground state.", "In our tests on oxides, the gap in r²SCAN with a U missed measured ones by 0.5 eV on average, and was about as often too wide as too narrow.", "r²SCAN+U+rVV10 can choose the wrong magnetic order, or give one to a crystal that really has none.", "With a U, an order of the d orbitals can distort a crystal far more than it really does."], "caution": "Some of these results are doubtful; see the notes after them.", "structure": {"cell": {"a": 3.112, "b": 4.903, "c": 4.961, "alpha": 101.7, "beta": 96.34, "gamma": 96.57}, "sites": [["Co", "1a", 0, 0, 0], ["O", "2i", 0.0171, 0.7304, 0.2608], ["H", "2i", 0.1909, 0.4399, 0.76], ["H", "2i", 0.1929, 0.7653, 0.4438], ["F", "2i", 0.4219, 0.7818, 0.7711]], "relaxed_in": "r²SCAN+U+rVV10 (U = 2.3 eV on Co)", "starting_structure": "a calculated one, made by putting other elements into a structure from the Materials Project or the Crystallography Open Database and relaxing it with the learned potential PET-OMat"}, "values": {"neel_temperature_K": 12, "mean_field_temperature_K": 19, "curie_weiss_temperature_K": 7.5, "model_keeps_the_order": true, "magnon_bandwidth_meV": 5.6, "fastest_magnon_speed_km_per_s": 0.84, "slowest_magnon_speed_km_per_s": 0.39, "mean_spins_with_what_they_induce_μB": {"Co": 3.0}, "chief_couplings": [{"pair": "Co–Co", "distance_Å": 3.11, "neighbours": 2, "spins": "parallel", "J_meV": 1.71}, {"pair": "Co–Co", "distance_Å": 4.9, "neighbours": 2, "spins": "opposed", "J_meV": -0.02}, {"pair": "Co–Co", "distance_Å": 4.96, "neighbours": 2, "spins": "opposed", "J_meV": -0.02}, {"pair": "Co–Co", "distance_Å": 5.5, "neighbours": 2, "spins": "opposed", "J_meV": -0.33}, {"pair": "Co–Co", "distance_Å": 5.56, "neighbours": 2, "spins": "opposed", "J_meV": -0.37}]}, "ground_state": {"method": "r²SCAN+U+rVV10", "program": "our DFT code", "energy_above_hull_meV_per_atom": 8, "magnetic_order": "antiferromagnetic"}, "repeats": [{"of": "a fit to the energies of spin orders", "report": ["Exchange couplings from the energies of collinear orders, by VASP with r²SCAN+U+rVV10, with the relaxed crystal held. 17 runs were made, in cells of up to 36 atoms. The k-meshes have 18 to 36 points.", "They are fitted to E = −Σ J e·e over pairs of unit vectors, so a positive J favours parallel spins. There are 7 couplings, out to 6.4 Å, which take in those of longer bonds. Of those, 4 are too small to tell from none, and taken as none. The fit has no separate term for 3 bonds within that reach, the shortest at 6.10 Å, so their couplings are either missing or taken in by others. The model lacks a coupling between spins two steps apart along a row of neighbours, at 6.2 Å, which no order in a merely doubled cell can show. The fit misses the energies by 0.05 meV per spin, over a range of 5.0. So large a misfit could hide weak couplings that matter, so the results are rough. The spins are Co 3.0 μB, by the orders' net moments.", "The chief couplings in meV, each with the first atom's number of such neighbours and how their spins lie: Co–Co +1.75 (2 at 3.11 Å, parallel), −0.34 (2 at 5.50 Å, opposed), −0.39 (2 at 5.56 Å, opposed).", "All of one atom's couplings add up to: Co +4.96 meV. In such a sum each counts as positive where it favours this order. In the model, parallel spins lie 1.5 meV per spin above this order, with the structure held. A ground state's lead needn't agree, since there parallel spins relax a structure of their own.", "In the model this order is stable against every small turn, so no spiral, canting or other order lies lower. But the coupling that the model lacks, two steps along a row, can turn such an order into a spiral, and usually lowers the ordering temperature. So a spiral isn't ruled out for the crystal.", "In a classical Monte Carlo (UppASD) it orders at 11 K, against 19 K in mean field. The Curie–Weiss temperature is +7.9 K for these classical spins, and would be (S + 1)/S times that for quantum spins S with the same magnons.", "Magnons, by UppASD's linear spin-wave theory without anisotropy: their band is 5.6 meV wide, and long waves travel at 0.84 km/s in the fastest direction and 0.38 in the slowest."], "run_times": {"this_calculation": ["UppASD, classical Heisenberg Monte Carlo temperature scan with the model's ground state and spin waves (2 spins and 6 couplings per cell, supercells of some thousands of spins): 17 s on 16 vCPUs (AMD EPYC)."]}}], "notes_on_the_results": {"notes": ["They are fitted to E = −Σ J e·e over pairs of unit vectors, so a positive J favours parallel spins. There are 7 couplings, out to 6.4 Å, which take in those of longer bonds. Of the couplings, 2 are too small to tell from none, and taken as none. The fit has no separate term for 3 bonds within that reach, the shortest at 6.10 Å, so their couplings are either missing or taken in by others. The model lacks a coupling between spins two steps apart along a row of neighbours, at 6.2 Å, which no order in a merely doubled cell can show. The fit misses the energies by 0.02 meV per spin, where those energies span 4.8 meV per spin.", "All of one atom's couplings add up to: Co +4.91 meV. In such a sum each counts as positive where it favours this order. In the model, parallel spins lie 1.5 meV per spin above this order, with the structure held.", "In the model this order is stable against every small turn, so no spiral, canting or other order lies lower. But the coupling that the model lacks, two steps along a row, can turn such an order into a spiral, and usually lowers the ordering temperature. So a spiral isn't ruled out for the crystal.", "The remaining notes are on the crystal's structure and ground state.", "The crystal's relaxation began in space group C2/m with 9 atoms in the primitive cell, and didn't keep that symmetry."]}, "run_times": {"this_property": ["Our DFT code, r²SCAN+U+rVV10 single point, 17 runs (spin-polarised): from 6 s (36 atoms, 36 k-points) to 26 s (36 atoms, 45 k-points) on 16 vCPUs, summing to 3.8 min.", "UppASD, classical Heisenberg Monte Carlo temperature scan with the model's ground state and spin waves (2 spins and 10 couplings per cell, supercells of some thousands of spins): 20 s on 16 vCPUs (AMD EPYC).", "Together these used 66 vCPU-minutes."]}}